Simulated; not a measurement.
{"formula": "Hf3Mo2Zn", "space_group": "Cmmm", "property": "electric field gradients and quadrupole couplings", "method": {"name": "r²SCAN", "program": "dft", "known_error": "In our tests on 74 crystals, 83 quadrupole couplings of various elements lay typically 10% from the measured ones, and within 25% four times in five, though small ones can be far off."}, "notes": ["The gradients are for atoms at rest. Vzz is the tensor's principal value of largest size. A coupling is the size of eQVzz/h, for the isotope's tabulated quadrupole moment Q (Stone, IAEA, INDC(NDS)-0833, 2021). A site's number counts its element's sites in the structure's order.", "Spin–orbit coupling is left out, which can move the gradients at and beside Hf. In our tests it moved some heavy elements' by next to nothing, and Bi's in Bi₂Se₃ by over half."], "caution": "Some of these results are doubtful; see the notes after them.", "values": {"sites": {"Hf1": {"Vzz_1e21_V_per_m2": 13.5, "asymmetry": 0.4, "isotope": "177Hf", "quadrupole_coupling_size_MHz": 1097, "highest_NQR_line_MHz": 231}, "Hf2": {"Vzz_1e21_V_per_m2": 7.38, "asymmetry": 0.67, "isotope": "177Hf", "quadrupole_coupling_size_MHz": 601, "highest_NQR_line_MHz": 123}, "Mo": {"Vzz_1e21_V_per_m2": -5.97, "asymmetry": 0.53, "isotope": "95Mo", "quadrupole_coupling_size_MHz": 3.18, "highest_NQR_line_MHz": 0.908}, "Zn": {"Vzz_1e21_V_per_m2": 1.54, "asymmetry": 0.53, "Vzz_axis": "along c", "isotope": "67Zn", "quadrupole_coupling_size_MHz": 4.55, "highest_NQR_line_MHz": 1.3}}}, "structure": {"cell": {"a": 4.667, "b": 13.699, "c": 3.398}, "sites": [["Hf", "2a", 0, 0, 0], ["Hf", "4i", 0, 0.3275, 0], ["Mo", "4j", 0, 0.1625, 0.5], ["Zn", "2c", 0.5, 0, 0.5]], "relaxed_in": "r²SCAN", "starting_structure": "a calculated one from the Alexandria database"}, "ground_state": {"method": "r²SCAN", "program": "dft", "energy_above_hull_meV_per_atom": 81, "magnetic_order": "none"}, "notes_on_the_results": {"notes": ["At Hf1, Hf2 and Mo, a coarser mesh of k-points may change the gradient by up to a quarter, or by 0.04 × 10²¹ V/m² where it is small."]}, "run_times": {"this_property": ["r²SCAN single point with electric field gradients (6 atoms, 3,456 k-points): 29 s on 16 vCPUs (AMD EPYC).", "r²SCAN single point with electric field gradients (6 atoms, 1,800 k-points): 50 s on 4 vCPUs (AMD EPYC).", "Together these used 11 vCPU-minutes."]}}